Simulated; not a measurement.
{"formula": "Hf3Zn11", "space_group": "Immm", "property": "plasma frequency and Fermi velocity", "method": {"name": "r²SCAN", "program": "The DFT code and BoltzTraP2 26.3.1", "known_error": "In our tests on 28 metals, its plasma frequencies missed the measured ones by 13% in the median and were mostly too high, most of all in the magnets Fe and FeSn, at 1.7 and 2.6 times the measured."}, "notes": ["BoltzTraP2 interpolated the bands from 1106 irreducible k-points. The sums over the Fermi surface are at 300 K, without spin–orbit coupling. The plasma frequency is Drude's, unscreened. All electrons are taken to have one mean free path λ, which isn't calculated. Correlations that make electrons heavier are left out."], "values": {"plasma_frequency_eV": 3.57, "rms_fermi_velocity_1e5_m_per_s": 4.29, "resistivity_times_mean_free_path_1e-16_ohm_m2": 18.5, "lowest_plasma_frequency_eV": 3.38, "highest_plasma_frequency_eV": 3.68, "resistivity_times_mean_free_path_along_best_axis_1e-16_ohm_m2": 17.6, "resistivity_times_mean_free_path_along_worst_axis_1e-16_ohm_m2": 19.2}, "structure": {"cell": {"a": 4.064, "b": 9.088, "c": 11.744}, "sites": [["Hf", "2a", 0, 0, 0], ["Hf", "4i", 0, 0, 0.2915], ["Zn", "2d", 0.5, 0, 0.5], ["Zn", "4h", 0, 0.177, 0.5], ["Zn", "8l", 0, 0.2813, 0.143], ["Zn", "8l", 0, 0.368, 0.3491]], "relaxed_in": "r²SCAN", "starting_structure": "a calculated one from the Alexandria database"}, "ground_state": {"method": "r²SCAN", "program": "dft", "energy_above_hull_meV_per_atom": 14, "magnetic_order": "none"}, "notes_on_the_results": {"notes": ["The plasma frequency is 3.68 eV along c, 3.64 along a and 3.38 along b, with a root mean square of 3.57. On their own k-mesh, these sums have 0.41 states per eV and atom at the Fermi level.", "The resistivity times λ is 17.6 × 10⁻¹⁶ Ω m² along a, 18.8 along b and 19.2 along c, with a harmonic mean of 18.5."]}, "run_times": {"this_property": ["r²SCAN single point with band energies, 7 runs (14 atoms, 288 k-points): from 13 s (bands at 72 k-points) to 51 s (bands at 1,106 k-points) on 16 vCPUs (AMD EPYC), summing to 3.5 min.", "BoltzTraP2, band interpolation and Boltzmann transport, 4 runs (14 atoms): from 4 s (6 bands, 72 irreducible k-points) to 10 s (7 bands, 1,106 irreducible k-points) on 4 vCPUs (AMD EPYC), summing to 24 s.", "Together these used 58 vCPU-minutes."]}}